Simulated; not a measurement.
{"series": "A molecule breaks one of a surface atom's bonds (the etchant: HF; the surface: amorphous SiO₂ with 1.4 free OH per nm²; the site: 2; the bond: to *O (a back bond); the atom's end groups: F₂; the atom's bonds to the solid: 2; the earlier steps: 1 × HF)", "what_changes": "the proton's relay", "about": "These values are gathered from the members' own records, and the series may have further members that aren't given here. A pair of members is compared in the methods that have both. The methods disagree on it if two put it in opposite orders, each by more than any stated margin, and it's otherwise too close to tell if one is within that margin. Signs are counted likewise. A percentage is null where the mean size is within the margin. Agreement between methods doesn't show that they're right.", "quantities": [{"quantity": "the barrier from the lowest earlier minimum on the surface to the saddle, in eV", "methods_and_checks": [{"for": ["HF", "H₂O", "NH₃"], "about": "Plane-wave PAW DFT on slabs in VASP 6.6.1, with no zero-point terms. A learned potential proposed the structures, r²SCAN+rVV10 converged them, and any other method is a single point on those. Where 17 saddles from the same search were set against experiments, mostly for small molecules on silicon and metals, r²SCAN+rVV10's energy from the gas was off by 0.38 eV on average (70% of their mean size), and too low in 16. Against seven measured activation energies of eliminations from silanes, halodisilanes and germanes in the gas, r²SCAN+rVV10 with zero-point terms was off by 0.18 eV on average (8%), and missed our mark on the changes between like reactions (0.28 eV off, or about 100% of their mean size). On those molecules ωB97M-V (7%) and CCSD(T) (5%) met our marks. The highest step of one atom's removal didn't predict the measured activation energies of eight whole etches of Si and SiO₂, and missed our mark. Three of those, all by halogens or their atoms, had a stage for which no path to a stable product was found, and the other five were off by 0.8 eV on average (about 80%). These checks, and any counts of repeated searches, are from calculations in our DFT code, another code. The quickest 26 of 28 steps that were searched afresh in both codes had the same sort of outcome, though in one a search found only a part of the path. Their r²SCAN+rVV10 barriers and other energies differed by a mean 0.018 eV (under 2%), and by at most 0.05 eV but for two reaction energies (0.13 and 0.28 eV), whose searches probably found different products. The other 2 weren't compared. RPBE has no dispersion term, so can put a state that dispersion binds, as it does a large adsorbed molecule, far too high. The methods' agreement is therefore also counted without it. A value “on a cluster” is a hybrid's on the slab, corrected to the named method on a cluster that is cut from it, and so isn't independent of that hybrid's."}, {"for": ["a group of the surface", "none"], "about": "Plane-wave PAW DFT on slabs in VASP 6.6.1, with no zero-point terms. A learned potential proposed the structures, r²SCAN+rVV10 converged them, and any other method is a single point on those. Where 17 saddles from the same search were set against experiments, mostly for small molecules on silicon and metals, r²SCAN+rVV10's energy from the gas was off by 0.38 eV on average (70% of their mean size), and too low in 16. Against seven measured activation energies of eliminations from silanes, halodisilanes and germanes in the gas, r²SCAN+rVV10 with zero-point terms was off by 0.18 eV on average (8%), and missed our mark on the changes between like reactions (0.28 eV off, or about 100% of their mean size). On those molecules ωB97M-V (7%) and CCSD(T) (5%) met our marks. The highest step of one atom's removal didn't predict the measured activation energies of eight whole etches of Si and SiO₂, and missed our mark. Three of those, all by halogens or their atoms, had a stage for which no path to a stable product was found, and the other five were off by 0.8 eV on average (about 80%). These checks, and any counts of repeated searches, are from calculations in our DFT code, another code. The quickest 26 of 28 steps that were searched afresh in both codes had the same sort of outcome, though in one a search found only a part of the path. Their r²SCAN+rVV10 barriers and other energies differed by a mean 0.018 eV (under 2%), and by at most 0.05 eV but for two reaction energies (0.13 and 0.28 eV), whose searches probably found different products. The other 2 weren't compared. RPBE has no dispersion term, so can put a state that dispersion binds, as it does a large adsorbed molecule, far too high. The methods' agreement is therefore also counted without it."}], "members": [{"member": "HF", "note": "Its own record lists a doubt.", "r²SCAN+rVV10": 0.6, "CCSD(T) on a cluster": 0.89, "HSE06-D3(BJ)": 0.72, "rev-vdW-DF2": 0.61, "RPBE": 0.84, "ωB97M-V on a cluster": 0.75}, {"member": "H₂O", "note": "Only a later part of the step has a saddle."}, {"member": "NH₃", "note": "The path rises with no saddle."}, {"member": "a group of the surface", "note": "Its own record lists a doubt. ", "r²SCAN+rVV10": 1.51, "HSE06-D3(BJ)": 1.58, "rev-vdW-DF2": 1.45, "RPBE": 1.43}, {"member": "none", "note": "Its own record lists a doubt.", "r²SCAN+rVV10": 1.07, "HSE06-D3(BJ)": 1.14, "rev-vdW-DF2": 1.03, "RPBE": 0.97}], "agreement": {"margin": 0.03, "all methods but CCSD(T) on a cluster and RPBE and ωB97M-V on a cluster": {"on_each_member's_sign": {"agree": 3, "disagree": 0}, "on_each_pair's_order": {"agree": 3, "disagree": 0}}, "all methods": {"on_each_member's_sign": {"agree": 3, "disagree": 0}, "on_each_pair's_order": {"agree": 3, "disagree": 0}}, "HSE06-D3(BJ) against r²SCAN+rVV10": {"on_each_member's_sign": {"agree": 3, "disagree": 0}, "on_each_pair's_order": {"agree": 3, "disagree": 0}, "mean_difference": 0.0867, "mean_absolute_difference_as_percent_of_the_mean_size": 8.2, "mean_absolute_difference_in_changes_between_members_as_percent_of_their_mean_size": 5.5}, "rev-vdW-DF2 against r²SCAN+rVV10": {"on_each_member's_sign": {"agree": 3, "disagree": 0}, "on_each_pair's_order": {"agree": 3, "disagree": 0}, "mean_difference": -0.03, "mean_absolute_difference_as_percent_of_the_mean_size": 3.5, "mean_absolute_difference_in_changes_between_members_as_percent_of_their_mean_size": 7.7}, "RPBE against r²SCAN+rVV10": {"on_each_member's_sign": {"agree": 3, "disagree": 0}, "on_each_pair's_order": {"agree": 3, "disagree": 0}, "mean_difference": 0.02, "mean_absolute_difference_as_percent_of_the_mean_size": 13.2, "mean_absolute_difference_in_changes_between_members_as_percent_of_their_mean_size": 37.4}}}, {"quantity": "the largest rise on the whole way from the reactants to the products, any desorption included, in eV", "methods_and_checks": [{"for": ["HF", "H₂O", "NH₃"], "about": "Plane-wave PAW DFT on slabs in VASP 6.6.1, with no zero-point terms. A learned potential proposed the structures, r²SCAN+rVV10 converged them, and any other method is a single point on those. Where 17 saddles from the same search were set against experiments, mostly for small molecules on silicon and metals, r²SCAN+rVV10's energy from the gas was off by 0.38 eV on average (70% of their mean size), and too low in 16. Against seven measured activation energies of eliminations from silanes, halodisilanes and germanes in the gas, r²SCAN+rVV10 with zero-point terms was off by 0.18 eV on average (8%), and missed our mark on the changes between like reactions (0.28 eV off, or about 100% of their mean size). On those molecules ωB97M-V (7%) and CCSD(T) (5%) met our marks. The highest step of one atom's removal didn't predict the measured activation energies of eight whole etches of Si and SiO₂, and missed our mark. Three of those, all by halogens or their atoms, had a stage for which no path to a stable product was found, and the other five were off by 0.8 eV on average (about 80%). These checks, and any counts of repeated searches, are from calculations in our DFT code, another code. The quickest 26 of 28 steps that were searched afresh in both codes had the same sort of outcome, though in one a search found only a part of the path. Their r²SCAN+rVV10 barriers and other energies differed by a mean 0.018 eV (under 2%), and by at most 0.05 eV but for two reaction energies (0.13 and 0.28 eV), whose searches probably found different products. The other 2 weren't compared. RPBE has no dispersion term, so can put a state that dispersion binds, as it does a large adsorbed molecule, far too high. The methods' agreement is therefore also counted without it. A value “on a cluster” is a hybrid's on the slab, corrected to the named method on a cluster that is cut from it, and so isn't independent of that hybrid's."}, {"for": ["a group of the surface", "none"], "about": "Plane-wave PAW DFT on slabs in VASP 6.6.1, with no zero-point terms. A learned potential proposed the structures, r²SCAN+rVV10 converged them, and any other method is a single point on those. Where 17 saddles from the same search were set against experiments, mostly for small molecules on silicon and metals, r²SCAN+rVV10's energy from the gas was off by 0.38 eV on average (70% of their mean size), and too low in 16. Against seven measured activation energies of eliminations from silanes, halodisilanes and germanes in the gas, r²SCAN+rVV10 with zero-point terms was off by 0.18 eV on average (8%), and missed our mark on the changes between like reactions (0.28 eV off, or about 100% of their mean size). On those molecules ωB97M-V (7%) and CCSD(T) (5%) met our marks. The highest step of one atom's removal didn't predict the measured activation energies of eight whole etches of Si and SiO₂, and missed our mark. Three of those, all by halogens or their atoms, had a stage for which no path to a stable product was found, and the other five were off by 0.8 eV on average (about 80%). These checks, and any counts of repeated searches, are from calculations in our DFT code, another code. The quickest 26 of 28 steps that were searched afresh in both codes had the same sort of outcome, though in one a search found only a part of the path. Their r²SCAN+rVV10 barriers and other energies differed by a mean 0.018 eV (under 2%), and by at most 0.05 eV but for two reaction energies (0.13 and 0.28 eV), whose searches probably found different products. The other 2 weren't compared. RPBE has no dispersion term, so can put a state that dispersion binds, as it does a large adsorbed molecule, far too high. The methods' agreement is therefore also counted without it."}], "members": [{"member": "HF", "note": "Its own record lists a doubt.", "r²SCAN+rVV10": 0.6, "CCSD(T) on a cluster": 0.89, "HSE06-D3(BJ)": 0.72, "rev-vdW-DF2": 0.61, "RPBE": 0.84, "ωB97M-V on a cluster": 0.75}, {"member": "H₂O", "note": "Only a later part of the step has a saddle."}, {"member": "NH₃", "note": "No saddle was found. Its own record lists a doubt. Its path starts with one bond already parted, for which no saddle was located. In r²SCAN+rVV10 its surface after the step lies 0.15 eV above the lowest product found, so a better way to the gas may need up to that much less.", "r²SCAN+rVV10": 1.11, "HSE06-D3(BJ)": 1.06, "rev-vdW-DF2": 1.1, "RPBE": 0.29, "ωB97M-V on a cluster": 1.02}, {"member": "a group of the surface", "note": "Its own record lists a doubt. ", "r²SCAN+rVV10": 1.51, "HSE06-D3(BJ)": 1.58, "rev-vdW-DF2": 1.45, "RPBE": 1.43}, {"member": "none", "note": "Its own record lists a doubt.", "r²SCAN+rVV10": 1.07, "HSE06-D3(BJ)": 1.14, "rev-vdW-DF2": 1.03, "RPBE": 0.97}], "agreement": {"margin": 0.03, "all methods but CCSD(T) on a cluster and RPBE and ωB97M-V on a cluster": {"on_each_member's_sign": {"agree": 4, "disagree": 0}, "on_each_pair's_order": {"agree": 5, "disagree": 1}}, "all methods": {"on_each_member's_sign": {"agree": 4, "disagree": 0}, "on_each_pair's_order": {"agree": 4, "disagree": 2}}, "HSE06-D3(BJ) against r²SCAN+rVV10": {"on_each_member's_sign": {"agree": 4, "disagree": 0}, "on_each_pair's_order": {"agree": 5, "disagree": 1}, "mean_difference": 0.0525, "mean_absolute_difference_as_percent_of_the_mean_size": 7.2, "mean_absolute_difference_in_changes_between_members_as_percent_of_their_mean_size": 18.4}, "rev-vdW-DF2 against r²SCAN+rVV10": {"on_each_member's_sign": {"agree": 4, "disagree": 0}, "on_each_pair's_order": {"agree": 6, "disagree": 0}, "mean_difference": -0.025, "mean_absolute_difference_as_percent_of_the_mean_size": 2.8, "mean_absolute_difference_in_changes_between_members_as_percent_of_their_mean_size": 8.7}, "RPBE against r²SCAN+rVV10": {"on_each_member's_sign": {"agree": 4, "disagree": 0}, "on_each_pair's_order": {"agree": 4, "disagree": 2}, "mean_difference": -0.19, "mean_absolute_difference_as_percent_of_the_mean_size": 28.9, "mean_absolute_difference_in_changes_between_members_as_percent_of_their_mean_size": 115.5}, "ωB97M-V on a cluster against r²SCAN+rVV10": {"on_each_member's_sign": {"agree": 2, "disagree": 0}, "on_each_pair's_order": {"agree": 1, "disagree": 0}, "mean_difference": 0.03, "mean_absolute_difference_as_percent_of_the_mean_size": 14.0, "mean_absolute_difference_in_changes_between_members_as_percent_of_their_mean_size": 47.1}}}, {"quantity": "the saddle's energy from the gas, in eV", "methods_and_checks": [{"for": ["HF", "H₂O", "NH₃"], "about": "Plane-wave PAW DFT on slabs in VASP 6.6.1, with no zero-point terms. A learned potential proposed the structures, r²SCAN+rVV10 converged them, and any other method is a single point on those. Where 17 saddles from the same search were set against experiments, mostly for small molecules on silicon and metals, r²SCAN+rVV10's energy from the gas was off by 0.38 eV on average (70% of their mean size), and too low in 16. Against seven measured activation energies of eliminations from silanes, halodisilanes and germanes in the gas, r²SCAN+rVV10 with zero-point terms was off by 0.18 eV on average (8%), and missed our mark on the changes between like reactions (0.28 eV off, or about 100% of their mean size). On those molecules ωB97M-V (7%) and CCSD(T) (5%) met our marks. The highest step of one atom's removal didn't predict the measured activation energies of eight whole etches of Si and SiO₂, and missed our mark. Three of those, all by halogens or their atoms, had a stage for which no path to a stable product was found, and the other five were off by 0.8 eV on average (about 80%). These checks, and any counts of repeated searches, are from calculations in our DFT code, another code. The quickest 26 of 28 steps that were searched afresh in both codes had the same sort of outcome, though in one a search found only a part of the path. Their r²SCAN+rVV10 barriers and other energies differed by a mean 0.018 eV (under 2%), and by at most 0.05 eV but for two reaction energies (0.13 and 0.28 eV), whose searches probably found different products. The other 2 weren't compared. RPBE has no dispersion term, so can put a state that dispersion binds, as it does a large adsorbed molecule, far too high. The methods' agreement is therefore also counted without it. A value “on a cluster” is a hybrid's on the slab, corrected to the named method on a cluster that is cut from it, and so isn't independent of that hybrid's."}, {"for": ["a group of the surface", "none"], "about": "Plane-wave PAW DFT on slabs in VASP 6.6.1, with no zero-point terms. A learned potential proposed the structures, r²SCAN+rVV10 converged them, and any other method is a single point on those. Where 17 saddles from the same search were set against experiments, mostly for small molecules on silicon and metals, r²SCAN+rVV10's energy from the gas was off by 0.38 eV on average (70% of their mean size), and too low in 16. Against seven measured activation energies of eliminations from silanes, halodisilanes and germanes in the gas, r²SCAN+rVV10 with zero-point terms was off by 0.18 eV on average (8%), and missed our mark on the changes between like reactions (0.28 eV off, or about 100% of their mean size). On those molecules ωB97M-V (7%) and CCSD(T) (5%) met our marks. The highest step of one atom's removal didn't predict the measured activation energies of eight whole etches of Si and SiO₂, and missed our mark. Three of those, all by halogens or their atoms, had a stage for which no path to a stable product was found, and the other five were off by 0.8 eV on average (about 80%). These checks, and any counts of repeated searches, are from calculations in our DFT code, another code. The quickest 26 of 28 steps that were searched afresh in both codes had the same sort of outcome, though in one a search found only a part of the path. Their r²SCAN+rVV10 barriers and other energies differed by a mean 0.018 eV (under 2%), and by at most 0.05 eV but for two reaction energies (0.13 and 0.28 eV), whose searches probably found different products. The other 2 weren't compared. RPBE has no dispersion term, so can put a state that dispersion binds, as it does a large adsorbed molecule, far too high. The methods' agreement is therefore also counted without it."}], "members": [{"member": "HF", "note": "Its own record lists a doubt.", "r²SCAN+rVV10": -0.36, "CCSD(T) on a cluster": 0.09, "HSE06-D3(BJ)": -0.12, "rev-vdW-DF2": -0.26, "RPBE": 0.49, "ωB97M-V on a cluster": -0.08}, {"member": "H₂O", "note": "Only a later part of the step has a saddle."}, {"member": "NH₃", "note": "The path rises with no saddle."}, {"member": "a group of the surface", "note": "Its own record lists a doubt. ", "r²SCAN+rVV10": 0.89, "HSE06-D3(BJ)": 1.03, "rev-vdW-DF2": 0.88, "RPBE": 1.31}, {"member": "none", "note": "Its own record lists a doubt.", "r²SCAN+rVV10": 0.44, "HSE06-D3(BJ)": 0.58, "rev-vdW-DF2": 0.46, "RPBE": 0.85}], "agreement": {"margin": 0.03, "all methods but CCSD(T) on a cluster and RPBE and ωB97M-V on a cluster": {"on_each_member's_sign": {"agree": 3, "disagree": 0}, "on_each_pair's_order": {"agree": 3, "disagree": 0}}, "all methods": {"on_each_member's_sign": {"agree": 2, "disagree": 1}, "on_each_pair's_order": {"agree": 3, "disagree": 0}}, "HSE06-D3(BJ) against r²SCAN+rVV10": {"on_each_member's_sign": {"agree": 3, "disagree": 0}, "on_each_pair's_order": {"agree": 3, "disagree": 0}, "mean_difference": 0.173, "mean_absolute_difference_as_percent_of_the_mean_size": 30.8, "mean_absolute_difference_in_changes_between_members_as_percent_of_their_mean_size": 8.0}, "rev-vdW-DF2 against r²SCAN+rVV10": {"on_each_member's_sign": {"agree": 3, "disagree": 0}, "on_each_pair's_order": {"agree": 3, "disagree": 0}, "mean_difference": 0.0367, "mean_absolute_difference_as_percent_of_the_mean_size": 7.7, "mean_absolute_difference_in_changes_between_members_as_percent_of_their_mean_size": 8.8}, "RPBE against r²SCAN+rVV10": {"on_each_member's_sign": {"agree": 2, "disagree": 1}, "on_each_pair's_order": {"agree": 3, "disagree": 0}, "mean_difference": 0.56, "mean_absolute_difference_as_percent_of_the_mean_size": 99.4, "mean_absolute_difference_in_changes_between_members_as_percent_of_their_mean_size": 35.2}}}, {"quantity": "the adsorption energy, in eV", "methods_and_checks": [{"for": ["HF", "H₂O"], "about": "Plane-wave PAW DFT on slabs in VASP 6.6.1, with no zero-point terms. A learned potential proposed the structures, r²SCAN+rVV10 converged them, and any other method is a single point on those. Where 17 saddles from the same search were set against experiments, mostly for small molecules on silicon and metals, r²SCAN+rVV10's energy from the gas was off by 0.38 eV on average (70% of their mean size), and too low in 16. Against seven measured activation energies of eliminations from silanes, halodisilanes and germanes in the gas, r²SCAN+rVV10 with zero-point terms was off by 0.18 eV on average (8%), and missed our mark on the changes between like reactions (0.28 eV off, or about 100% of their mean size). On those molecules ωB97M-V (7%) and CCSD(T) (5%) met our marks. The highest step of one atom's removal didn't predict the measured activation energies of eight whole etches of Si and SiO₂, and missed our mark. Three of those, all by halogens or their atoms, had a stage for which no path to a stable product was found, and the other five were off by 0.8 eV on average (about 80%). These checks, and any counts of repeated searches, are from calculations in our DFT code, another code. The quickest 26 of 28 steps that were searched afresh in both codes had the same sort of outcome, though in one a search found only a part of the path. Their r²SCAN+rVV10 barriers and other energies differed by a mean 0.018 eV (under 2%), and by at most 0.05 eV but for two reaction energies (0.13 and 0.28 eV), whose searches probably found different products. The other 2 weren't compared. RPBE has no dispersion term, so can put a state that dispersion binds, as it does a large adsorbed molecule, far too high. The methods' agreement is therefore also counted without it. A value “on a cluster” is a hybrid's on the slab, corrected to the named method on a cluster that is cut from it, and so isn't independent of that hybrid's."}, {"for": ["a group of the surface", "none"], "about": "Plane-wave PAW DFT on slabs in VASP 6.6.1, with no zero-point terms. A learned potential proposed the structures, r²SCAN+rVV10 converged them, and any other method is a single point on those. Where 17 saddles from the same search were set against experiments, mostly for small molecules on silicon and metals, r²SCAN+rVV10's energy from the gas was off by 0.38 eV on average (70% of their mean size), and too low in 16. Against seven measured activation energies of eliminations from silanes, halodisilanes and germanes in the gas, r²SCAN+rVV10 with zero-point terms was off by 0.18 eV on average (8%), and missed our mark on the changes between like reactions (0.28 eV off, or about 100% of their mean size). On those molecules ωB97M-V (7%) and CCSD(T) (5%) met our marks. The highest step of one atom's removal didn't predict the measured activation energies of eight whole etches of Si and SiO₂, and missed our mark. Three of those, all by halogens or their atoms, had a stage for which no path to a stable product was found, and the other five were off by 0.8 eV on average (about 80%). These checks, and any counts of repeated searches, are from calculations in our DFT code, another code. The quickest 26 of 28 steps that were searched afresh in both codes had the same sort of outcome, though in one a search found only a part of the path. Their r²SCAN+rVV10 barriers and other energies differed by a mean 0.018 eV (under 2%), and by at most 0.05 eV but for two reaction energies (0.13 and 0.28 eV), whose searches probably found different products. The other 2 weren't compared. RPBE has no dispersion term, so can put a state that dispersion binds, as it does a large adsorbed molecule, far too high. The methods' agreement is therefore also counted without it."}], "members": [{"member": "HF", "note": "Its own record lists a doubt.", "r²SCAN+rVV10": -0.96, "CCSD(T) on a cluster": -0.79, "HSE06-D3(BJ)": -0.84, "rev-vdW-DF2": -0.87, "RPBE": -0.35, "ωB97M-V on a cluster": -0.83}, {"member": "H₂O", "note": "Its own record lists a doubt. Its path starts with one bond already parted, for which no saddle was located.", "r²SCAN+rVV10": -1.24, "HSE06-D3(BJ)": -1.13, "rev-vdW-DF2": -1.13, "RPBE": -0.56, "ωB97M-V on a cluster": -1.1}, {"member": "a group of the surface", "note": "Its own record lists a doubt.", "r²SCAN+rVV10": -0.63, "HSE06-D3(BJ)": -0.56, "rev-vdW-DF2": -0.57, "RPBE": -0.11}, {"member": "none", "note": "Its own record lists a doubt.", "r²SCAN+rVV10": -0.63, "HSE06-D3(BJ)": -0.56, "rev-vdW-DF2": -0.57, "RPBE": -0.11}], "agreement": {"margin": 0.03, "all methods but CCSD(T) on a cluster and RPBE and ωB97M-V on a cluster": {"on_each_member's_sign": {"agree": 4, "disagree": 0}, "on_each_pair's_order": {"agree": 5, "disagree": 0, "too_close_to_tell": 1}}, "all methods": {"on_each_member's_sign": {"agree": 4, "disagree": 0}, "on_each_pair's_order": {"agree": 5, "disagree": 0, "too_close_to_tell": 1}}, "HSE06-D3(BJ) against r²SCAN+rVV10": {"on_each_member's_sign": {"agree": 4, "disagree": 0}, "on_each_pair's_order": {"agree": 5, "disagree": 0, "too_close_to_tell": 1}, "mean_difference": 0.0925, "mean_absolute_difference_as_percent_of_the_mean_size": 10.7, "mean_absolute_difference_in_changes_between_members_as_percent_of_their_mean_size": 8.8}, "rev-vdW-DF2 against r²SCAN+rVV10": {"on_each_member's_sign": {"agree": 4, "disagree": 0}, "on_each_pair's_order": {"agree": 5, "disagree": 0, "too_close_to_tell": 1}, "mean_difference": 0.08, "mean_absolute_difference_as_percent_of_the_mean_size": 9.2, "mean_absolute_difference_in_changes_between_members_as_percent_of_their_mean_size": 8.3}, "RPBE against r²SCAN+rVV10": {"on_each_member's_sign": {"agree": 4, "disagree": 0}, "on_each_pair's_order": {"agree": 5, "disagree": 0, "too_close_to_tell": 1}, "mean_difference": 0.583, "mean_absolute_difference_as_percent_of_the_mean_size": 67.3, "mean_absolute_difference_in_changes_between_members_as_percent_of_their_mean_size": 26.4}, "ωB97M-V on a cluster against r²SCAN+rVV10": {"on_each_member's_sign": {"agree": 2, "disagree": 0}, "on_each_pair's_order": {"agree": 1, "disagree": 0}, "mean_difference": 0.135, "mean_absolute_difference_as_percent_of_the_mean_size": 12.3, "mean_absolute_difference_in_changes_between_members_as_percent_of_their_mean_size": 3.6}}}, {"quantity": "the reaction energy, in eV", "methods_and_checks": [{"for": ["HF", "H₂O", "NH₃"], "about": "Plane-wave PAW DFT on slabs in VASP 6.6.1, with no zero-point terms. A learned potential proposed the structures, r²SCAN+rVV10 converged them, and any other method is a single point on those. Where 17 saddles from the same search were set against experiments, mostly for small molecules on silicon and metals, r²SCAN+rVV10's energy from the gas was off by 0.38 eV on average (70% of their mean size), and too low in 16. Against seven measured activation energies of eliminations from silanes, halodisilanes and germanes in the gas, r²SCAN+rVV10 with zero-point terms was off by 0.18 eV on average (8%), and missed our mark on the changes between like reactions (0.28 eV off, or about 100% of their mean size). On those molecules ωB97M-V (7%) and CCSD(T) (5%) met our marks. The highest step of one atom's removal didn't predict the measured activation energies of eight whole etches of Si and SiO₂, and missed our mark. Three of those, all by halogens or their atoms, had a stage for which no path to a stable product was found, and the other five were off by 0.8 eV on average (about 80%). These checks, and any counts of repeated searches, are from calculations in our DFT code, another code. The quickest 26 of 28 steps that were searched afresh in both codes had the same sort of outcome, though in one a search found only a part of the path. Their r²SCAN+rVV10 barriers and other energies differed by a mean 0.018 eV (under 2%), and by at most 0.05 eV but for two reaction energies (0.13 and 0.28 eV), whose searches probably found different products. The other 2 weren't compared. RPBE has no dispersion term, so can put a state that dispersion binds, as it does a large adsorbed molecule, far too high. The methods' agreement is therefore also counted without it. A value “on a cluster” is a hybrid's on the slab, corrected to the named method on a cluster that is cut from it, and so isn't independent of that hybrid's. A relay comes back unchanged, so it can't change this energy. Any differences here only show which forms of the surface and the product each case's search found."}, {"for": ["a group of the surface", "none"], "about": "Plane-wave PAW DFT on slabs in VASP 6.6.1, with no zero-point terms. A learned potential proposed the structures, r²SCAN+rVV10 converged them, and any other method is a single point on those. Where 17 saddles from the same search were set against experiments, mostly for small molecules on silicon and metals, r²SCAN+rVV10's energy from the gas was off by 0.38 eV on average (70% of their mean size), and too low in 16. Against seven measured activation energies of eliminations from silanes, halodisilanes and germanes in the gas, r²SCAN+rVV10 with zero-point terms was off by 0.18 eV on average (8%), and missed our mark on the changes between like reactions (0.28 eV off, or about 100% of their mean size). On those molecules ωB97M-V (7%) and CCSD(T) (5%) met our marks. The highest step of one atom's removal didn't predict the measured activation energies of eight whole etches of Si and SiO₂, and missed our mark. Three of those, all by halogens or their atoms, had a stage for which no path to a stable product was found, and the other five were off by 0.8 eV on average (about 80%). These checks, and any counts of repeated searches, are from calculations in our DFT code, another code. The quickest 26 of 28 steps that were searched afresh in both codes had the same sort of outcome, though in one a search found only a part of the path. Their r²SCAN+rVV10 barriers and other energies differed by a mean 0.018 eV (under 2%), and by at most 0.05 eV but for two reaction energies (0.13 and 0.28 eV), whose searches probably found different products. The other 2 weren't compared. RPBE has no dispersion term, so can put a state that dispersion binds, as it does a large adsorbed molecule, far too high. The methods' agreement is therefore also counted without it. A relay comes back unchanged, so it can't change this energy. Any differences here only show which forms of the surface and the product each case's search found."}], "members": [{"member": "HF", "note": "Its own record lists a doubt. It's to the lowest product found, which is at another bond or site than the path. The path's own is -0.42 eV in r²SCAN+rVV10.", "r²SCAN+rVV10": -0.57, "HSE06-D3(BJ)": -0.55, "rev-vdW-DF2": -0.57, "RPBE": -0.58}, {"member": "H₂O", "note": "Its own record lists a doubt. It's to the lowest product found, which is at another bond or site than the path. The path's own is -0.42 eV in r²SCAN+rVV10.", "r²SCAN+rVV10": -0.57, "HSE06-D3(BJ)": -0.55, "rev-vdW-DF2": -0.57, "RPBE": -0.59}, {"member": "NH₃", "note": "Its own record lists a doubt. It's to the lowest product found, which is at another bond or site than the path. The path's own is -0.42 eV in r²SCAN+rVV10.", "r²SCAN+rVV10": -0.57, "HSE06-D3(BJ)": -0.55, "rev-vdW-DF2": -0.57, "RPBE": -0.59}, {"member": "a group of the surface", "note": "Its own record lists a doubt. It's to the lowest product found, which is at another bond or site than the path. The path's own is -0.07 eV in r²SCAN+rVV10.", "r²SCAN+rVV10": -0.57, "HSE06-D3(BJ)": -0.55, "rev-vdW-DF2": -0.57, "RPBE": -0.59}, {"member": "none", "note": "Its own record lists a doubt. It's to the lowest product found, which is at another bond or site than the path. The path's own is -0.42 eV in r²SCAN+rVV10.", "r²SCAN+rVV10": -0.57, "HSE06-D3(BJ)": -0.55, "rev-vdW-DF2": -0.57, "RPBE": -0.59}], "agreement": {"margin": 0.03, "all methods but RPBE": {"on_each_member's_sign": {"agree": 5, "disagree": 0}, "on_each_pair's_order": {"agree": 0, "disagree": 0, "too_close_to_tell": 10}}, "all methods": {"on_each_member's_sign": {"agree": 5, "disagree": 0}, "on_each_pair's_order": {"agree": 0, "disagree": 0, "too_close_to_tell": 10}}, "HSE06-D3(BJ) against r²SCAN+rVV10": {"on_each_member's_sign": {"agree": 5, "disagree": 0}, "on_each_pair's_order": {"agree": 0, "disagree": 0, "too_close_to_tell": 10}, "mean_difference": 0.02, "mean_absolute_difference_as_percent_of_the_mean_size": 3.5, "mean_absolute_difference_in_changes_between_members_as_percent_of_their_mean_size": null}, "rev-vdW-DF2 against r²SCAN+rVV10": {"on_each_member's_sign": {"agree": 5, "disagree": 0}, "on_each_pair's_order": {"agree": 0, "disagree": 0, "too_close_to_tell": 10}, "mean_difference": 0.0, "mean_absolute_difference_as_percent_of_the_mean_size": 0.0, "mean_absolute_difference_in_changes_between_members_as_percent_of_their_mean_size": null}, "RPBE against r²SCAN+rVV10": {"on_each_member's_sign": {"agree": 5, "disagree": 0}, "on_each_pair's_order": {"agree": 0, "disagree": 0, "too_close_to_tell": 10}, "mean_difference": -0.018, "mean_absolute_difference_as_percent_of_the_mean_size": 3.2, "mean_absolute_difference_in_changes_between_members_as_percent_of_their_mean_size": null}}}]}